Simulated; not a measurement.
{"formula": "MgGa12Al6", "space_group": "R-3m", "property": "relaxed structure and formation energy", "method": {"name": "r²SCAN", "program": "dft", "known_error": "On alloys and other crystals with few anions or none in our tests, it missed measured formation enthalpies by 0.05 eV per atom and volumes by 1.5% on average. Its competing phases and elements may have used any of our builds. Put on one zero, their energies agreed within 0.13 meV per atom in nine of ten, but about one magnetic run in fifty ended in another state."}, "notes": ["A learned potential took the relaxation's first steps, and DFT finished it. No distortion of lower symmetry was looked for, except any that an order of spins or orbitals brings, so the crystal may be unstable against one.", "The hull is built from a list of measured and predicted phases of these elements, in the same method. Most of those were relaxed by a learned potential and then loosely by DFT, which in a few left the potential's cell as it was.", "The states at the Fermi level are averaged over about 0.1 eV.", "A label such as Ga1 counts that element's sites, in the structure's order.", "The formation energy is relative to hcp Mg, α-Ga and fcc Al.", "Our list of phases has no other structure of this formula, so none was compared."], "structure": {"cell": {"a": 11.937, "c": 8.475}, "sites": [["Mg", "3a", 0, 0, 0], ["Ga", "18g", 0.3892, 0, 0.5], ["Ga", "18h", 0.0801, 0.9199, 0.2729], ["Al", "18h", 0.1327, 0.8673, 0.5625]], "relaxed_in": "r²SCAN", "before_relaxation": {"source": "a calculated one from the Alexandria database", "space_group": "R-3m", "cell": {"a": 12.136, "c": 8.521}, "sites": [["Mg", "3a", 0, 0, 0], ["Ga", "18g", 0.3885, 0, 0.5], ["Ga", "18h", 0.0812, 0.9188, 0.2713], ["Al", "18h", 0.1324, 0.8676, 0.5625]]}}, "values": {"formation_energy_eV_per_atom": 0.075, "energy_above_hull_meV_per_atom": 100, "cohesive_energy_eV_per_atom": 2.94, "band_gap_eV": 0.0, "states_at_fermi_level_per_eV_per_atom": 0.34, "unenhanced_sommerfeld_coefficient_mJ_per_K2_per_mol_of_atoms": 0.8, "density_g_per_cm3": 4.87, "volume_Å3_per_atom": 18.35, "magnetic_order": "none", "dimensions_of_bonding": 3, "is_polar": false, "nearest_neighbours_Å": {"Ga–Ga": 2.65, "Ga–Al": 2.68, "Mg–Ga": 2.84}, "neighbours": {"Mg": "6 Ga at 2.84 Å", "Ga1": "5 Ga (1 at 2.65, 2 at 2.77 and 2 at 3.05 Å) and 4 Al (2 at 2.70 and 2 at 2.74 Å)", "Ga2": "4 Al (1 at 2.68, 2 at 2.77 and 1 at 2.87 Å), 4 Ga (2 at 2.77 and 2 at 2.87 Å) and 1 Mg at 2.84 Å", "Al": "8 Ga at 2.68 to 2.87 Å and 2 Al at 2.94 Å"}, "lowest_mixture_of_other_formulas": [{"formula": "Ga", "share_of_atoms": 0.5}, {"formula": "Al", "share_of_atoms": 0.316}, {"formula": "Mg2Ga5", "space_group": "I4/mmm", "share_of_atoms": 0.184, "formation_energy_eV_per_atom": -0.137, "structure_is_from": "the Materials Project"}], "energy_above_that_mixture_meV_per_atom": 100}, "notes_on_the_results": {"notes": ["No moments survive from a start with parallel spins."]}, "run_times": {"relaxation_and_ground_state": ["The learned potential PET-MAD, first guess at the structure, which DFT may not use (19 atoms): 16 s on 4 vCPUs (AMD EPYC).", "r²SCAN single point, 2 runs (19 atoms): 20 s (5×5×5 k-mesh, light settings) and 22 s (3×3×3 k-mesh, spin-polarised) on 4 vCPUs (Intel Xeon).", "r²SCAN single point, 2 runs (19 atoms): 10 s (5×5×5 k-mesh, spin-polarised, light settings) and 11 s (7×7×7 k-mesh) on 16 vCPUs (Intel Xeon).", "r²SCAN relaxation, 2 runs (19 atoms): 14 s (7×7×7 k-mesh, 4 steps) and 16 s (5×5×5 k-mesh, 5 steps) on 16 vCPUs (Intel Xeon).", "r²SCAN single point with band energies (19 atoms, 175 k-points, bands at 103 k-points): 26 s on 16 vCPUs (Intel Xeon).", "Together these used 24 vCPU-minutes."]}}